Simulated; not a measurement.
{"formula": "HgVO3", "space_group": "P-1", "property": "effective masses", "method": {"name": "r²SCAN+rVV10 without spin–orbit coupling or phonons, as the bare bands' conductivity masses, averaged over each edge's carriers at 300 K", "program": "The DFT code and BoltzTraP2 26.3.1", "known_error": "In our tests against HSE06 with spin–orbit coupling, r²SCAN's mean masses were 8% off for the electrons of 12 semiconductors and 13% off for the holes of nine, which were mostly too light."}, "notes": ["By the lengths of its bonds it only just counts as layered, so the mass within its layers needn't be that of separate sheets.", "A carrier's mass is the harmonic mean over directions.", "The distance to the next band is the least at one k-point, among the states within 0.1 eV of the edge.", "Values are capped at 50 mₑ. A heavier mass is only rough, and the interpolation's noise can make it far too light.", "Coordinates of k are in the reciprocal axes of the conventional cell.", "The remaining notes are on the crystal's structure and ground state.", "In our tests on thirteen oxides of pentavalent V, the gap in r²SCAN was from 13% narrower than the measured one to 30% wider, and more often wider."], "caution": "The crystal's structure or ground state is in some doubt; see the notes after the results.", "values": {"electron_mass_mₑ": 1.9, "electron_masses_by_direction_mₑ": {"at 4° from [01−1]": 0.84, "at 26° from the normal to the ac plane": 3.8, "at 4° from the normal to the bc plane": 9.6}, "electron_mass_within_layers_mₑ": 1.5, "electron_density_of_states_mass_mₑ": 3.0, "effective_density_of_conduction_states_at_300_K_per_cm3": 1.3e+20, "conduction_bottom_at": "zone-boundary point k = (0.5, 0.5, −0.5)", "distance_to_the_next_conduction_band_eV": 0.3, "hole_mass_mₑ": 1.1, "hole_masses_by_direction_mₑ": {"at 5° from a": 0.44, "at 6° from b": 2.9, "normal to the ab plane": "over 50"}, "hole_mass_within_layers_mₑ": 0.84, "hole_density_of_states_mass_mₑ": 3.0, "effective_density_of_valence_states_at_300_K_per_cm3": 1.3e+20, "valence_top_at": "zone-boundary point k = (0.5, 0, 0)", "distance_to_the_next_valence_band_eV": 0.88}, "structure": {"cell": {"a": 3.565, "b": 4.663, "c": 8.658, "alpha": 92.25, "beta": 102.72, "gamma": 89.64}, "sites": [["Hg", "2i", 0.1402, 0.1843, 0.423], ["V", "2i", 0.327, 0.6233, 0.1355], ["O", "2i", 0.2003, 0.4814, 0.909], ["O", "2i", 0.3351, 0.9671, 0.1506], ["O", "2i", 0.4146, 0.5169, 0.3284]], "relaxed_in": "r²SCAN+rVV10", "starting_structure": "a calculated one from the Materials Project"}, "ground_state": {"method": "r²SCAN+rVV10", "program": "dft", "energy_above_hull_meV_per_atom": 0, "magnetic_order": "none"}, "notes_on_the_results": {"notes": ["Holes, whose edge lies at the zone-boundary point k = (0.5, 0, 0): 0.44 mₑ at 5° from a, 2.87 at 6° from b and 120 normal to the ab plane, with a harmonic mean of 1.13. Within the layers the mass runs from 0.44 mₑ at 3° from a to 10.1 at 7° from [1−11], with a harmonic mean of 0.84. Their density-of-states mass, with all bands and valleys, is 2.99 mₑ. At the edge's own wavevector, the next band lies 1.11 eV lower. Among the states within 0.1 eV of the edge, that vertical distance falls to about 0.88 eV.", "The remaining notes are on the crystal's structure and ground state.", "Learned potentials relaxed some other structures of this formula and put them higher, and DFT didn't calculate them, so one may still be lower."]}, "run_times": {"this_property": ["r²SCAN+rVV10 single point with band energies, 5 runs (10 atoms, 80 k-points): from 8 s (bands at 320 k-points) to 18 s (bands at 202 k-points) on 16 vCPUs, summing to 54 s.", "BoltzTraP2, band interpolation and Boltzmann transport (10 atoms, 3 bands, 720 irreducible k-points): 12 s on 4 vCPUs (Intel Xeon).", "Together these used 15 vCPU-minutes."]}}